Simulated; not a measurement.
{"material": "Nb(110) on HfSiO₄(101) (zircon structure)", "family": "metal films on ceramics with which they would react", "design": {"metal": "Nb(110)", "substrate": "HfSiO4(101)"}, "interface": "Nb(110) on HfSiO₄(101) (zircon structure)", "metal_structure": "bcc", "model": "A clean film on a clean face, at 0 K. It is strained to a common cell with at least six of its atoms to a layer, and never to a smaller one or a multiple of that, even where the two lattices match, so it usually meets the face at many different sites. The work of adhesion is the work to part them, or twice the metal's surface energy if that is less. The contact angle follows from it by the Young–Dupré equation.", "method": "r²SCAN+rVV10 with PAW at 450 eV, in the DFT code. The learned potential PET-MAD searched for the face's reconstruction and the film's placing, and DFT relaxed the lowest that it found, with the ceramic's lower half held and the film's outer layers rigid. There is no dipole correction. Each material's crystal and surface energy, and an insulator's band edges, were calculated once beforehand, and aren't among this design's timed runs.", "check_against_measurements": {"summary": "This method failed its check. On 45 pairs that would react, changes in the work of adhesion were 1.3 J/m² from those of liquid drops, mostly read at second hand, where 0.45 was allowed and predicting none gives 0.94. Under half of the large changes had the right sign. The drops' works were divided by 0.78, for temperature. A real drop lies on the products of its reaction, while this film lies on the unreacted crystal. The angle was not scored, and the height and any barrier are unchecked.", "properties": {}}, "work_of_adhesion_J_per_m2": 1.79, "work_to_part_J_per_m2": 1.79, "work_to_part_before_sides_relax_J_per_m2": 2.62, "work_to_part_by_PET_MAD_J_per_m2": 1.43, "contact_angle_degrees": 106, "metal_surface_energy_J_per_m2": 2.48, "ceramic_surface_energy_mean_of_both_faces_J_per_m2": 2.01, "first_layer_above_highest_ceramic_atom_angstrom": 1.99, "first_layer_to_nearest_ceramic_atom": {"Nb–Hf": {"least_angstrom": 2.74, "mean_angstrom": 3.07}, "Nb–O": {"least_angstrom": 2.22, "mean_angstrom": 2.59}, "Nb–Si": {"least_angstrom": 2.94, "mean_angstrom": 3.7}}, "in_the_top_angstrom_of_a_cell_of_the_bare_face": "4 O, 1 Hf and 1 Si", "area_angstrom2": 87.4, "film_principal_strains": [0.0406, -0.006], "angle_as_laid_between_film_shortest_in_plane_bond_and_face_shortest_repeat_degrees": 9.5, "k_mesh": [5, 2, 1], "electron_barrier_with_HSE06_edges_eV": 2.82, "ceramic_HSE06_gap_on_its_mesh_eV": 7.3, "barrier_range_over_the_middle_atoms_eV": 0.82, "barrier_definition": "The bulk's HSE06 conduction edge, lined up on the electrostatic potential at the slab's middle atoms, less the slab's r²SCAN+rVV10 Fermi level. The range is the span of those atoms' line-ups. That span is between single sites of a thin, relaxed slab, and isn't the mean's error. In 173 test designs the innermost atoms alone moved the mean by at most about 0.25 eV.", "bulk_HSE06_and_r2SCAN_edges_seconds_on_16_CPUs": 36, "structure_relaxed_by_PET_MAD": {"cell_angstrom": [[5.518, 0.0, 0.0], [0.684, 15.834, 0.0], [0.0, 0.0, 27.471]], "elements": ["Hf", "Hf", "Hf", "O", "O", "O", "O", "O", "O", "O", "O", "O", "O", "O", "O", "Si", "Si", "Si", "Si", "Si", "Si", "O", "O", "O", "O", "O", "O", "O", "O", "O", "O", "O", "O", "Hf", "Hf", "Hf", "Hf", "Hf", "Hf", "O", "O", "O", "O", "O", "O", "O", "O", "O", "O", "O", "O", "Si", "Si", "Si", "Si", "Si", "Si", "O", "O", "O", "O", "O", "O", "O", "O", "O", "O", "O", "O", "Hf", "Hf", "Hf", "Nb", "Nb", "Nb", "Nb", "Nb", "Nb", "Nb", "Nb", "Nb", "Nb", "Nb", "Nb", "Nb", "Nb", "Nb", "Nb", "Nb", "Nb", "Nb", "Nb", "Nb", "Nb", "Nb", "Nb", "Nb", "Nb", "Nb", "Nb", "Nb", "Nb", "Nb", "Nb", "Nb", "Nb", "Nb", "Nb", "Nb", "Nb", "Nb", "Nb", "Nb", "Nb", "Nb", "Nb"], "positions_angstrom": [[0.787, 1.461, 5.626], [4.694, 6.739, 5.626], [3.083, 12.017, 5.626], [1.772, 3.197, 5.501], [5.679, 8.475, 5.501], [4.068, 13.753, 5.501], [3.321, 5.29, 5.5], [1.71, 10.568, 5.5], [4.933, 0.012, 5.5], [4.683, 2.662, 5.895], [3.071, 7.94, 5.895], [1.46, 13.218, 5.895], [2.343, 0.309, 6.289], [0.731, 5.587, 6.289], [4.638, 10.865, 6.289], [2.073, 4.594, 6.246], [0.462, 9.872, 6.246], [4.368, 15.15, 6.246], [4.738, 2.62, 7.476], [3.127, 7.898, 7.476], [1.516, 13.176, 7.476], [0.556, 1.631, 7.64], [4.463, 6.909, 7.64], [2.851, 12.187, 7.64], [2.191, 4.507, 7.919], [0.579, 9.785, 7.919], [4.486, 15.063, 7.919], [3.47, 2.039, 8.279], [1.858, 7.317, 8.279], [5.765, 12.595, 8.279], [4.924, 4.003, 8.279], [3.313, 9.281, 8.279], [1.701, 14.559, 8.279], [2.064, 0.515, 8.593], [0.452, 5.793, 8.593], [4.359, 11.071, 8.593], [3.157, 3.787, 9.636], [1.566, 9.06, 9.617], [5.435, 14.332, 9.609], [0.316, 0.243, 10.145], [4.257, 5.543, 10.141], [2.657, 10.806, 10.05], [1.773, 2.219, 10.043], [5.692, 7.536, 10.032], [4.047, 12.798, 10.015], [1.442, 5.087, 10.335], [5.412, 10.456, 10.336], [3.705, 15.6, 10.317], [4.689, 2.636, 10.672], [3.095, 7.915, 10.688], [1.431, 13.17, 10.621], [0.491, 1.681, 10.877], [4.43, 6.982, 10.877], [2.766, 12.223, 10.817], [1.55, 4.951, 11.967], [5.545, 10.292, 11.948], [3.778, 15.435, 11.936], [2.778, 3.875, 11.9], [1.284, 9.266, 11.873], [5.0, 14.356, 11.917], [0.607, 1.726, 12.516], [4.626, 7.085, 12.504], [2.813, 12.184, 12.437], [0.213, 4.433, 12.754], [4.237, 9.719, 12.699], [2.461, 14.946, 12.75], [3.551, 0.908, 12.779], [2.046, 6.262, 12.804], [5.837, 11.519, 13.034], [4.304, 2.862, 12.738], [2.8, 8.248, 12.761], [1.111, 13.453, 12.671], [8.143, 5.975, 14.918], [5.692, 4.501, 14.947], [8.68, 3.18, 15.379], [7.636, 8.788, 15.403], [5.082, 7.333, 14.749], [7.571, 11.61, 14.842], [4.792, 10.147, 14.809], [7.39, 14.726, 15.146], [10.214, 13.243, 15.141], [6.897, 17.532, 14.806], [9.957, 16.224, 14.886], [9.74, 5.263, 17.336], [7.186, 3.82, 17.371], [4.697, 2.346, 17.334], [9.334, 8.067, 17.311], [6.731, 6.645, 17.295], [8.994, 10.961, 17.262], [6.321, 9.568, 17.361], [8.727, 13.859, 17.277], [6.118, 12.439, 17.223], [8.315, 16.766, 17.307], [5.754, 15.335, 17.31], [8.289, 5.952, 19.641], [5.718, 4.512, 19.641], [8.666, 3.073, 19.641], [7.911, 8.831, 19.641], [5.341, 7.391, 19.641], [7.534, 11.709, 19.641], [4.964, 10.27, 19.641], [7.157, 14.588, 19.641], [10.105, 13.149, 19.641], [6.779, 17.467, 19.641], [9.727, 16.028, 19.641], [9.763, 5.232, 21.971], [7.192, 3.793, 21.971], [4.622, 2.353, 21.971], [9.385, 8.111, 21.971], [6.815, 6.672, 21.971], [9.008, 10.99, 21.971], [6.437, 9.55, 21.971], [8.631, 13.869, 21.971], [6.06, 12.429, 21.971], [8.253, 16.747, 21.971], [5.683, 15.308, 21.971]]}, "structure_relaxed_by_DFT": {"cell_angstrom": [[5.518, 0.0, 0.0], [0.684, 15.834, 0.0], [0.0, 0.0, 27.471]], "elements": ["Hf", "Hf", "Hf", "O", "O", "O", "O", "O", "O", "O", "O", "O", "O", "O", "O", "Si", "Si", "Si", "Si", "Si", "Si", "O", "O", "O", "O", "O", "O", "O", "O", "O", "O", "O", "O", "Hf", "Hf", "Hf", "Hf", "Hf", "Hf", "O", "O", "O", "O", "O", "O", "O", "O", "O", "O", "O", "O", "Si", "Si", "Si", "Si", "Si", "Si", "O", "O", "O", "O", "O", "O", "O", "O", "O", "O", "O", "O", "Hf", "Hf", "Hf", "Nb", "Nb", "Nb", "Nb", "Nb", "Nb", "Nb", "Nb", "Nb", "Nb", "Nb", "Nb", "Nb", "Nb", "Nb", "Nb", "Nb", "Nb", "Nb", "Nb", "Nb", "Nb", "Nb", "Nb", "Nb", "Nb", "Nb", "Nb", "Nb", "Nb", "Nb", "Nb", "Nb", "Nb", "Nb", "Nb", "Nb", "Nb", "Nb", "Nb", "Nb", "Nb", "Nb", "Nb"], "positions_angstrom": [[0.787, 1.461, 5.626], [4.694, 6.739, 5.626], [3.083, 12.017, 5.626], [1.772, 3.197, 5.501], [5.679, 8.475, 5.501], [4.068, 13.753, 5.501], [3.321, 5.29, 5.5], [1.71, 10.568, 5.5], [4.933, 0.012, 5.5], [4.683, 2.662, 5.895], [3.071, 7.94, 5.895], [1.46, 13.218, 5.895], [2.343, 0.309, 6.289], [0.731, 5.587, 6.289], [4.638, 10.865, 6.289], [2.073, 4.594, 6.246], [0.462, 9.872, 6.246], [4.368, 15.15, 6.246], [4.738, 2.62, 7.476], [3.127, 7.898, 7.476], [1.516, 13.176, 7.476], [0.556, 1.631, 7.64], [4.463, 6.909, 7.64], [2.851, 12.187, 7.64], [2.191, 4.507, 7.919], [0.579, 9.785, 7.919], [4.486, 15.063, 7.919], [3.47, 2.039, 8.279], [1.858, 7.317, 8.279], [5.765, 12.595, 8.279], [4.924, 4.003, 8.279], [3.313, 9.281, 8.279], [1.701, 14.559, 8.279], [2.064, 0.515, 8.593], [0.452, 5.793, 8.593], [4.359, 11.071, 8.593], [3.166, 3.778, 9.654], [1.578, 9.049, 9.635], [5.442, 14.327, 9.629], [0.314, 0.252, 10.115], [4.26, 5.548, 10.12], [2.656, 10.81, 10.031], [1.764, 2.223, 10.022], [5.684, 7.54, 10.02], [4.034, 12.798, 10.001], [1.441, 5.1, 10.313], [5.403, 10.46, 10.312], [3.699, 15.621, 10.293], [4.687, 2.639, 10.655], [3.091, 7.91, 10.669], [1.427, 13.162, 10.608], [0.484, 1.685, 10.869], [4.424, 6.982, 10.878], [2.757, 12.221, 10.817], [1.566, 4.946, 11.944], [5.551, 10.288, 11.922], [3.795, 15.444, 11.912], [2.793, 3.872, 11.848], [1.303, 9.282, 11.831], [5.03, 14.379, 11.836], [0.599, 1.718, 12.501], [4.617, 7.073, 12.5], [2.791, 12.161, 12.436], [0.24, 4.416, 12.722], [4.267, 9.675, 12.668], [2.486, 14.918, 12.7], [3.567, 0.906, 12.758], [2.068, 6.25, 12.773], [5.822, 11.518, 13.001], [4.301, 2.868, 12.756], [2.782, 8.251, 12.77], [1.097, 13.468, 12.691], [8.195, 5.929, 14.882], [5.747, 4.495, 14.939], [8.714, 3.158, 15.355], [7.658, 8.796, 15.378], [5.077, 7.34, 14.766], [7.658, 11.607, 14.782], [4.836, 10.162, 14.771], [7.451, 14.73, 15.112], [10.261, 13.222, 15.172], [6.894, 17.534, 14.832], [10.012, 16.168, 14.884], [9.795, 5.259, 17.273], [7.218, 3.816, 17.316], [4.738, 2.349, 17.276], [9.38, 8.082, 17.251], [6.787, 6.642, 17.212], [9.057, 10.976, 17.177], [6.352, 9.582, 17.313], [8.769, 13.862, 17.252], [6.169, 12.436, 17.174], [8.361, 16.742, 17.226], [5.802, 15.319, 17.264], [8.344, 5.945, 19.529], [5.773, 4.506, 19.529], [8.721, 3.066, 19.529], [7.967, 8.824, 19.529], [5.396, 7.385, 19.529], [7.589, 11.703, 19.529], [5.019, 10.264, 19.529], [7.212, 14.582, 19.529], [10.16, 13.142, 19.529], [6.835, 17.461, 19.529], [9.783, 16.021, 19.529], [9.818, 5.226, 21.859], [7.247, 3.786, 21.859], [4.677, 2.347, 21.859], [9.441, 8.104, 21.859], [6.87, 6.665, 21.859], [9.063, 10.983, 21.859], [6.493, 9.544, 21.859], [8.686, 13.862, 21.859], [6.115, 12.423, 21.859], [8.309, 16.741, 21.859], [5.738, 15.302, 21.859]]}, "notes_on_the_results": {"warnings": ["The ceramic's highest atom, from which the height is taken, is one O that stands 0.22 Å higher than the top of the bare face. It needn't have risen alone.", "By PET-MAD's energies of known phases, these two would react, by 0.16 eV an atom. This is their contact before any new phase has grown."]}, "run_times": ["search of a film's placings with PET-MAD (116 atoms): 66 s on 16 vCPUs (AMD EPYC).", "r²SCAN+rVV10 relaxation of a slab, 5 runs (44 to 116 atoms): 51 to 1,088 s each on 16 vCPUs (AMD EPYC, Intel Xeon).", "r²SCAN+rVV10 levels of a slab (116 atoms): 106 s on 16 vCPUs (AMD EPYC)."]}